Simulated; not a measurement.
{"formula": "Fe2VSe4", "space_group": "C2/m", "property": "magnetic ground state among collinear orders", "method": {"name": "r²SCAN+rVV10", "program": "dft", "known_error": "On metals of V to Ni other than oxides and halides in our tests, it told rightly whether a magnet has a net moment or is an antiferromagnet in 82 of 96, made strong magnets' net moments 14% too large on average, and gave moments to 13 of 22 that have no magnetic order. Its competing phases and elements may have used any of our builds. Put on one zero, their energies agreed within 0.13 meV per atom in nine of ten, but about one magnetic run in fifty ended in another state."}, "notes": ["The moments are spins alone, and a site's is that within a sphere whose radius is about 0.4 of its atom's shortest bond.", "A label such as Se2 counts that element's sites, in the structure's order.", "A crystal with this formula and space group has been made, but this one began from another, predicted structure, and needn't have the same arrangement of atoms.", "Plain r²SCAN's moments in the antiferromagnetic metals that we tested were about right where the measured ones are large, but 1 to 2 μB too high where those are about 2 μB or less. Plain r²SCAN also gives moments, small or large, to many metals that have no magnetic order.", "Without a U, r²SCAN+rVV10 can turn an insulating sulfide or selenide with moments into a metal, as r²SCAN did GaV₄S₈ in our tests, though most such metals had no gap in HSE06 either."], "caution": "Some of these results are doubtful; see the notes after them.", "structure": {"cell": {"a": 13.203, "b": 3.606, "c": 6.497, "beta": 120.01}, "sites": [["Fe", "4i", 0.2482, 0, 0.2106], ["V", "2a", 0, 0, 0], ["Se", "4i", 0.117, 0, 0.7789], ["Se", "4i", 0.369, 0, 0.706]], "relaxed_in": "r²SCAN+rVV10", "starting_structure": "a calculated one from the Alexandria database"}, "values": {"magnetic_order": "antiferromagnetic", "kind_of_order_is_decided_in_this_method": true, "net_moment_μB_per_formula_unit": 0.0, "site_moments_μB": {"Fe": [3.44, -3.44], "V": [1.93, -1.93], "Se2": [0.16, -0.16]}, "list_of_orders": [{"order": "the ground state's order (spins opposed in all of the Fe–V pairs at 2.85 Å, all of the Fe–Fe pairs at 3.30 Å, none at 4.15 Å and all of the Fe–V pairs at 4.85 Å)", "energy_meV_per_magnetic_atom": -128}, {"order": "spins opposed in all of the Fe–V pairs at 2.85 Å, all of the Fe–Fe pairs at 3.30 Å, all at 4.15 Å and none of the Fe–V pairs at 4.85 Å", "energy_meV_per_magnetic_atom": -121}, {"order": "spins opposed in half of the Fe–V pairs at 2.85 Å, all of the Fe–Fe pairs at 3.30 Å, all at 4.15 Å and half of the Fe–V pairs at 4.85 Å", "energy_meV_per_magnetic_atom": -76}, {"order": "Fe opposed to V (spins opposed in all of the Fe–V pairs at 2.85 Å, none of the Fe–Fe pairs at 3.30 Å, none at 4.15 Å and all of the Fe–V pairs at 4.85 Å)", "energy_meV_per_magnetic_atom": -58}, {"order": "parallel spins", "energy_meV_per_magnetic_atom": 0}]}, "ground_state": {"method": "r²SCAN+rVV10", "program": "dft", "energy_above_hull_meV_per_atom": 60}, "notes_on_the_results": {"notes": ["By their coarse meshes of k-points, the list's energies can be several meV off.", "The crystal's relaxation moved far from the starting structure.", "The crystal's strongest bonds, judged by their lengths, formed layers before its relaxation, and now form a three-dimensional network.", "Another structure of this formula, one from the Materials Project in space group Cm, lies 18 meV per atom below the crystal.", "Spins are opposed in all of the Fe–V pairs at 2.85 Å and in all of the Fe–Fe pairs at 3.30 Å.", "This is the lowest state found from 30 collinear starts. The list's distances and energies, per Fe or V atom, are from rougher runs with fewer k-points, on one structure close to the final one. With the two compared states relaxed and with the full k-points, this state lies 55 meV per Fe or V atom below parallel spins. The list leaves out further states, from −59 up."]}}